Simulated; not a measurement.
{"formula": "SrMnSi", "space_group": "P4/nmm", "property": "magnetic ground state among collinear orders", "method": {"name": "r²SCAN+rVV10", "program": "dft", "known_error": "On metals of V to Ni other than oxides and halides in our tests, it told rightly whether a magnet has a net moment or is an antiferromagnet in 82 of 96, made strong magnets' net moments 14% too large on average, and gave moments to 13 of 22 that have no magnetic order. Its competing phases and elements may have used any of our builds. Put on one zero, their energies agreed within 0.13 meV per atom in nine of ten, but about one magnetic run in fifty ended in another state."}, "notes": ["The moments are spins alone, and a site's is that within a sphere whose radius is about 0.4 of its atom's shortest bond.", "Plain r²SCAN's moments in the antiferromagnetic metals that we tested were about right where the measured ones are large, but 1 to 2 μB too high where those are about 2 μB or less. Plain r²SCAN also gives moments, small or large, to many metals that have no magnetic order.", "r²SCAN's large moments on Mn made several metals' volumes over 5% too large in our tests."], "caution": "Some of these results are doubtful; see the notes after them.", "structure": {"origin_choice": 2, "cell": {"a": 4.332, "c": 7.394}, "sites": [["Sr", "2c", 0.25, 0.25, 0.3301], ["Mn", "2a", 0.75, 0.25, 0], ["Si", "2c", 0.25, 0.25, 0.8059]], "relaxed_in": "r²SCAN+rVV10", "starting_structure": "a calculated one from the Alexandria database"}, "values": {"magnetic_order": "antiferromagnetic", "kind_of_order_is_decided_in_this_method": true, "net_moment_μB_per_formula_unit": 0.0, "site_moments_μB": {"Mn": [3.87, -3.87]}, "list_of_orders": [{"order": "the ground state's order (spins opposed in all of the Mn–Mn pairs at 3.06 Å, none at 4.33 Å and all at 7.39 Å)", "energy_meV_per_magnetic_atom": -290}, {"order": "spins opposed in all of the Mn–Mn pairs at 3.06 Å, none at 4.33 Å and none at 7.39 Å", "energy_meV_per_magnetic_atom": -289}, {"order": "spins opposed in half of the Mn–Mn pairs at 3.06 Å, all at 4.33 Å and all at 7.39 Å", "energy_meV_per_magnetic_atom": -185}, {"order": "spins opposed in half of the Mn–Mn pairs at 3.06 Å, half at 4.33 Å and all at 7.39 Å", "energy_meV_per_magnetic_atom": -156}, {"order": "parallel spins", "energy_meV_per_magnetic_atom": 0}]}, "ground_state": {"method": "r²SCAN+rVV10", "program": "dft", "energy_above_hull_meV_per_atom": 0}, "notes_on_the_results": {"notes": ["By their coarse meshes of k-points, the list's energies can be several meV off.", "The crystal's relaxation moved far from the starting structure.", "The crystal's strongest bonds, judged by their lengths, formed layers before its relaxation, and now form a three-dimensional network.", "Spins are opposed in all of the Mn–Mn pairs at 3.06 Å and in none at 4.33 Å.", "This is the lowest state found from 28 collinear starts. The list's distances and energies, per Mn, are from rougher runs with fewer k-points, on one structure close to the final one. With the two compared states relaxed and with the full k-points, this state lies 282 meV per Mn below parallel spins. The list leaves out further states, from −4.1 up."]}}